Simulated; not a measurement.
{"formula": "Sc8C5", "space_group": "C2/m", "property": "plasma frequency and Fermi velocity", "method": {"name": "r²SCAN", "program": "The DFT code and BoltzTraP2 26.3.1", "known_error": "In our tests on 28 metals, its plasma frequencies missed the measured ones by 13% in the median and were mostly too high, most of all in the magnets Fe and FeSn, at 1.7 and 2.6 times the measured."}, "notes": ["BoltzTraP2 interpolated the bands from 744 irreducible k-points. The sums over the Fermi surface are at 300 K, without spin–orbit coupling. The plasma frequency is Drude's, unscreened. All electrons are taken to have one mean free path λ, which isn't calculated. Correlations that make electrons heavier are left out."], "structure": {"cell": {"a": 11.131, "b": 6.609, "c": 7.956, "beta": 133.67}, "sites": [["Sc", "4i", 0.018, 0, 0.3183], ["Sc", "4i", 0.4708, 0, 0.6622], ["Sc", "8j", 0.2196, 0.2363, 0.1657], ["C", "2a", 0, 0, 0], ["C", "4h", 0, 0.255, 0.5], ["C", "4i", 0.2731, 0, 0.0027]], "relaxed_in": "r²SCAN", "starting_structure": "a calculated one from the Alexandria database"}, "values": {"plasma_frequency_eV": 1.39, "rms_fermi_velocity_1e5_m_per_s": 1.95, "resistivity_times_mean_free_path_1e-16_ohm_m2": 52.4, "lowest_plasma_frequency_eV": 1.01, "highest_plasma_frequency_eV": 1.7, "resistivity_times_mean_free_path_along_best_axis_1e-16_ohm_m2": 36.6, "resistivity_times_mean_free_path_along_worst_axis_1e-16_ohm_m2": 90.0}, "ground_state": {"method": "r²SCAN", "program": "dft", "energy_above_hull_meV_per_atom": 60, "magnetic_order": "none"}, "notes_on_the_results": {"notes": ["The plasma frequency is 1.70 eV along a, 1.36 along b and 1.01 normal to the ab plane, with a root mean square of 1.39.", "The resistivity times λ is 36.6 × 10⁻¹⁶ Ω m² at 2° from a, 53.1 along b and 90.0 at 2° from the normal to the ab plane, with a harmonic mean of 52.4."]}, "run_times": {"this_property": ["r²SCAN single point with band energies, 5 runs (13 atoms, 6×6×6 k-mesh): from 9 s (bands at 282 k-points) to 26 s (bands at 744 k-points) on 16 vCPUs (AMD EPYC), summing to 85 s.", "BoltzTraP2, band interpolation and Boltzmann transport, 3 runs (13 atoms, 6 bands): from 3 s (100 irreducible k-points) to 5 s (744 irreducible k-points) on 4 vCPUs (AMD EPYC), summing to 11 s.", "Together these used 23 vCPU-minutes."]}}